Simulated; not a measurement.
{"formula": "Ac3Al2RhO9", "space_group": "P-3m1", "property": "relaxed structure and formation energy", "method": {"name": "r²SCAN", "program": "dft", "known_error": "On oxides and halides in our tests, it missed measured formation enthalpies by 0.07 eV per atom and volumes by 1% on average."}, "notes": ["A learned potential took the relaxation's first steps, and DFT finished it. No distortion of lower symmetry was looked for, except any that an order of spins or orbitals brings, so the crystal may be unstable against one.", "The values with spin–orbit coupling rest on a further run, with no atom moved. All the others leave it out.", "The hull is built from a list of measured and predicted phases of these elements, in the same method. Most of those were relaxed by a learned potential and then loosely by DFT, which in a few left the potential's cell as it was.", "In our tests the cohesive energies of 22 transition metals missed by 0.4 eV per atom on average, and a compound carries its elements' errors in proportion.", "A label such as Ac1 counts that element's sites, in the structure's order.", "The formation energy is relative to fcc Al, fcc Rh, fcc Ac and O₂ molecules.", "Our list of phases has no other structure of this formula, so none was compared.", "Actinium has no stable isotope, so this crystal is radioactive.", "In our tests on compounds of Rh, Ir, Pd, Pt or Au with oxygen or a halogen, the gap in r²SCAN was typically 30 to 50% narrower than HSE06's, which may itself be too wide."], "structure": {"cell": {"a": 5.517, "c": 6.782}, "sites": [["Al", "2d", "1/3", "2/3", 0.3425], ["Rh", "1a", 0, 0, 0], ["Ac", "1b", 0, 0, 0.5], ["Ac", "2d", "1/3", "2/3", 0.8371], ["O", "3f", 0.5, 0, 0.5], ["O", "6i", 0.1723, 0.8277, 0.1756]], "relaxed_in": "r²SCAN", "before_relaxation": {"source": "a calculated one from the Alexandria database", "space_group": "P-3m1", "cell": {"a": 5.553, "c": 6.833}, "sites": [["Al", "2d", "1/3", "2/3", 0.3434], ["Rh", "1a", 0, 0, 0], ["Ac", "1b", 0, 0, 0.5], ["Ac", "2d", "1/3", "2/3", 0.8376], ["O", "3f", 0.5, 0, 0.5], ["O", "6i", 0.1726, 0.8274, 0.1763]]}}, "values": {"formation_energy_eV_per_atom": -3.181, "energy_above_hull_meV_per_atom": 3, "cohesive_energy_eV_per_atom": 6.43, "band_gap_eV": 2.17, "gap_is_direct": false, "least_direct_gap_eV": 2.18, "density_g_per_cm3": 9.12, "volume_Å3_per_atom": 11.92, "magnetic_order": "none", "formation_energy_with_spin_orbit_eV_per_atom": -3.176, "band_gap_with_spin_orbit_eV": 2.15, "least_direct_gap_with_spin_orbit_eV": 2.15, "dimensions_of_bonding": 3, "is_polar": false, "nearest_neighbours_Å": {"Al–O": 1.91, "Rh–O": 2.03, "Ac–O": 2.75}, "neighbours": {"Al": "6 O (3 at 1.91 and 3 at 1.92 Å) [AlO₆ octahedron]", "Rh": "6 O at 2.03 Å [RhO₆ octahedron]", "Ac1": "12 O (6 at 2.75 and 6 at 2.76 Å) [AcO₁₂ cuboctahedron]", "Ac2": "12 O (9 at 2.76 and 3 at 2.79 Å) [AcO₁₂ cuboctahedron]", "O1": "2 Al at 1.92 Å (180° apart) and 4 Ac (2 at 2.76 and 2 at 2.79 Å)", "O2": "1 Al at 1.91 Å, 1 Rh at 2.03 Å (Al–O–Rh 180°) and 4 Ac (1 at 2.75 and 3 at 2.76 Å)"}, "shortest_distances_of_other_pairs_Å": {"Al–Ac": 3.35, "Rh–Ac": 3.37, "Al–Al": 3.84, "Ac–Ac": 3.88, "Al–Rh": 3.94}, "lowest_mixture_of_other_formulas": [{"formula": "AcAlO3", "space_group": "Pm-3m", "share_of_atoms": 0.667, "formation_energy_eV_per_atom": -3.597, "structure_is_from": "the Materials Project"}, {"formula": "AcRhO3", "space_group": "Pnma", "share_of_atoms": 0.333, "formation_energy_eV_per_atom": -2.356, "structure_is_by_analogy": true}], "energy_above_that_mixture_meV_per_atom": 3}, "notes_on_the_results": {"notes": ["Through its 6 O, Al shares faces with 8 Ac, and corners with 3 Al (Al–O–Al 180°) and 3 Rh. Through its 6 O, Rh shares faces with 8 Ac, and corners with 6 Al. Through its 12 O, Ac1 shares faces with 6 Al, 2 Rh and 6 Ac, and corners with 12 Ac. Through its 12 O, Ac2 shares faces with 5 Al, 3 Rh and 6 Ac, and corners with 12 Ac.", "The relaxed crystal is itself among the listed phases, one from Alexandria.", "No moments survive from a start with parallel spins.", "The band gap is indirect, from a point near k = (0.22, 0.22, 0.5) to L. The least direct gap lies at L. Here k is in the reciprocal axes of the conventional cell."]}, "run_times": {"relaxation_and_ground_state": ["The learned potential PET-MAD, first guess at the structure, which DFT may not use (15 atoms): 14 s on 4 vCPUs (AMD EPYC).", "r²SCAN single point, 3 runs (15 atoms): from 9 s (36 k-points) to 34 s (4×4×4 k-mesh, spin-polarised) on 4 vCPUs (Intel Xeon), summing to 74 s.", "r²SCAN relaxation (15 atoms, 4×4×4 k-mesh, 7 steps): 79 s on 4 vCPUs (Intel Xeon).", "r²SCAN single point with band energies, 2 runs (15 atoms, 4×4×4 k-mesh): 17 s (bands at 17 k-points) and 25 s (bands at 38 k-points) on 4 vCPUs (Intel Xeon).", "r²SCAN+SOC single point with band energies (15 atoms, 36 k-points, bands at 9 k-points): 13 s on 16 vCPUs (AMD EPYC).", "Together these used 17 vCPU-minutes."]}}